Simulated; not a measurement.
{"formula": "Sr3Fe2WO9", "space_group": "C2/m", "property": "magnetic ground state among collinear orders", "method": {"name": "r²SCAN+U (U = 2.5 eV on Fe and 3 eV on W)", "program": "dft", "known_error": "On oxides and halides with a U in our tests, it told rightly whether a magnet has a net moment or is an antiferromagnet in 158 of 184, missed measured ordered moments by 0.3 μB on average, and gave an order to 10 of 11 that really have none. Its competing phases and elements may have used one too. Put on one zero, their energies agreed within 0.13 meV per atom in nine of ten, but about one magnetic run in fifty ended in another state."}, "notes": ["The moments are spins alone, and a site's is that within a sphere whose radius is about 0.4 of its atom's shortest bond.", "A label such as Fe1 counts that element's sites, in the structure's order.", "The values with spin–orbit coupling rest on a further run, with no atom moved and the spins started along c. All the others leave it out.", "In our tests on oxides, the gap in r²SCAN with a U missed measured ones by 0.5 eV on average, and was about as often too wide as too narrow."], "caution": "Some of these results are doubtful; see the notes after them.", "structure": {"cell": {"a": 17.591, "b": 7.945, "c": 5.555, "beta": 108.25}, "sites": [["Sr", "4g", 0, 0.233, 0], ["Sr", "8j", 0.159, 0.2408, 0.657], ["Fe", "2c", 0, 0, 0.5], ["Fe", "2d", 0, 0.5, 0.5], ["Fe", "4i", 0.1641, 0, 0.164], ["W", "4i", 0.3326, 0, 0.8348], ["O", "4h", 0, 0.2555, 0.5], ["O", "4i", 0.0778, 0, 0.3056], ["O", "4i", 0.0936, 0, 0.8237], ["O", "4i", 0.2419, 0, 0.5362], ["O", "4i", 0.2661, 0, 0.0486], ["O", "4i", 0.4014, 0, 0.6253], ["O", "4i", 0.4257, 0, 0.1282], ["O", "8j", 0.1694, 0.2585, 0.169]], "relaxed_in": "r²SCAN+U (U = 2.5 eV on Fe and 3 eV on W)", "starting_structure": "a guess, made by putting other elements into another crystal's structure, and relaxing or resizing it with learned potentials"}, "values": {"magnetic_order": "antiferromagnetic", "kind_of_order_is_decided_in_this_method": true, "net_moment_μB_per_formula_unit": 0.0, "site_moments_μB": {"Fe1": [3.9, -3.9], "Fe2": [3.92, -3.92], "Fe3": [3.87, -3.87], "O1": [0.06, -0.06], "O2": [0.07, -0.07], "O3": [0.08, -0.08], "O4": [0.04, -0.04], "O5": [0.05, -0.05], "O6": [0.07, -0.07], "O7": [0.06, -0.06], "O8": [0.07, -0.07]}, "with_spin_orbit": {"sizes_of_spin_moments_μB": {"Fe": 3.89}}, "without_it_on_the_same_k_points": {"sizes_of_spin_moments_μB": {"Fe": 3.89}}, "list_of_orders": [{"order": "the ground state's order (spins opposed in all of the Fe1–Fe3 pairs at 3.92 Å, all of the Fe1–Fe2 pairs at 3.98 Å and 1/5 of the Fe2–Fe3 pairs at 5.59 Å)", "energy_meV_per_magnetic_atom": -173}, {"order": "spins opposed in all of the Fe1–Fe3 pairs at 3.92 Å, all of the Fe1–Fe2 pairs at 3.98 Å and none of the Fe2–Fe3 pairs at 5.59 Å", "energy_meV_per_magnetic_atom": -167}, {"order": "spins opposed in all of the Fe1–Fe3 pairs at 3.92 Å, none of the Fe1–Fe2 pairs at 3.98 Å and all of the Fe2–Fe3 pairs at 5.59 Å", "energy_meV_per_magnetic_atom": -130}, {"order": "parallel spins", "energy_meV_per_magnetic_atom": 0}]}, "ground_state": {"method": "r²SCAN+U", "program": "dft", "energy_above_hull_meV_per_atom": 0}, "notes_on_the_results": {"notes": ["By their coarse meshes of k-points, the list's energies can be several meV off.", "Spins are opposed in all of the Fe1–Fe3 pairs at 3.90 Å and in all of the Fe1–Fe2 pairs at 3.97 Å. The pairs that O bridges at over 140° are Fe–O–Fe at 3.90 Å (167 to 172°) and 3.97 Å (180°), all opposed.", "This is the lowest state found from 19 collinear starts. The list's distances and energies, per Fe, are from rougher runs with fewer k-points, on the structure relaxed from parallel spins. With the two compared states relaxed and with the full k-points, this state lies 177 meV per Fe below parallel spins. The list leaves out further states, from −124 up."]}}